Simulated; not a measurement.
{"formula": "NiAl2O4", "space_group": "P4_122", "property": "altermagnetism and spin splitting", "method": {"name": "r²SCAN+U (U = 2.4 eV on Ni)", "program": "dft", "known_error": "Its classing of a given order agreed with a second analysis for all 137 antiferromagnets in our tests, so it is as sure as the calculated order and structure."}, "notes": ["The remaining notes are on the crystal's structure and ground state.", "In our tests on oxides of divalent Mn or Ni, the gap in r²SCAN with a U was mostly too narrow, by up to 1.8 eV.", "r²SCAN+U can choose the wrong magnetic order, or give one to a crystal that really has none."], "values": {"is_altermagnet": false, "largest_spin_moment_within_a_sphere_μB": 1.68, "best_other_order_less_best_altermagnet_meV_per_magnetic_atom": -5.7}, "structure": {"cell": {"a": 5.699, "c": 7.998}, "sites": [["Ni", "4a", 0, 0.247, 0], ["Al", "4b", 0.5, 0.2457, 0], ["Al", "4c", 0.2551, 0.2551, 0.375], ["O", "8d", 0.0103, 0.2671, 0.7428], ["O", "8d", 0.2662, 0.4915, 0.9883]], "relaxed_in": "r²SCAN+U (U = 2.4 eV on Ni)", "starting_structure": "a calculated one from the Open Quantum Materials Database"}, "ground_state": {"method": "r²SCAN+U", "program": "dft", "energy_above_hull_meV_per_atom": 0, "magnetic_order": "antiferromagnetic"}, "notes_on_the_results": {"notes": ["In the calculated order, spins are parallel out to 4.89 Å, and opposed in all of the Ni–Ni pairs at 4.94 Å and in all at 5.70 Å. The real crystal's pattern can be another.", "It isn't an altermagnet, since a translation takes one spin's atoms to the other's, which makes the two spins' bands the same at every k-point. Of the orders that were searched, the best altermagnet lies 5.7 meV per Ni higher. That compares the best order of each sort on the structure and k-points of the search's rougher runs, and so leaves out what each gains by relaxing."]}}